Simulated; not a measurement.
{"formula": "HgO", "space_group": "P3_221", "property": "Raman spectrum", "method": {"name": "harmonic modes at Γ, from force constants by displacements in r²SCAN+rVV10, and Born charges and Raman tensors by perturbation theory in r²SCAN, with Placzek's formula for a powder's areas at 532 nm and 300 K, off resonance", "program": "The DFT code, with our own scripts for the modes, their symmetries and their areas", "known_error": "In our tests on 40 insulators, half of 110 measured Raman lines were met within 1.4%, and nine in ten within 7%; the line of largest area was the one that is measured strongest in 8 of 10 crystals (whose spectra we took from memory), and no efficiency was set against a measured one."}, "notes": ["Strongest means of largest area. Widths aren't calculated, and a narrow line may stand taller.", "Only a few kinds of bond are examined in naming a mode's motion, so it may also stretch others.", "The values leave out spin–orbit coupling.", "The remaining notes are on the crystal's structure and ground state.", "The gap in r²SCAN+rVV10 is typically 20 to 30% too narrow, by our tests."], "caution": "Some of these results are doubtful; see the notes after them.", "structure": {"cell": {"a": 3.567, "c": 8.733}, "sites": [["Hg", "3a", 0.2426, 0, "2/3"], ["O", "3b", 0.5371, 0, "1/6"]], "relaxed_in": "r²SCAN+rVV10", "starting_structure": "a calculated one from the Materials Project"}, "values": {"lines_allowed_by_symmetry": 7, "strongest_line_cm-1": 385, "strongest_line_percent_of_area": 67, "strongest_line_efficiency_1e-9_per_cm_per_sr": 4300, "total_efficiency_1e-9_per_cm_per_sr": 6500, "lines": [{"frequency_cm-1": 54, "symmetry": "E", "area_percent_of_strongest": 6, "kinetic_energy_and_motion": "Hg 96%"}, {"frequency_cm-1": 63, "symmetry": "A1", "area_percent_of_strongest": 22, "kinetic_energy_and_motion": "Hg 99%"}, {"frequency_cm-1": 110, "symmetry": "E", "area_percent_of_strongest": 6, "kinetic_energy_and_motion": "Hg 79%, O 21%"}, {"frequency_cm-1": 170, "symmetry": "E", "area_percent_of_strongest": 2, "kinetic_energy_and_motion": "O 82%, Hg 18%"}, {"frequency_cm-1": 385, "symmetry": "A1", "area_percent_of_strongest": 100, "kinetic_energy_and_motion": "O 99%; stretches Hg–O"}, {"frequency_cm-1": 444, "symmetry": "E", "area_percent_of_strongest": 5, "kinetic_energy_and_motion": "O 91%; stretches Hg–O"}, {"frequency_cm-1": 586, "symmetry": "E", "area_percent_of_strongest": 10, "kinetic_energy_and_motion": "O 94%; stretches Hg–O"}], "optical_modes_by_where_symmetry_allows_them": {"Raman": "2A1", "infrared": "3A2", "Raman and infrared": "5E"}, "mean_electronic_permittivity": 5.71}, "ground_state": {"method": "r²SCAN+rVV10", "program": "dft", "energy_above_hull_meV_per_atom": 0, "magnetic_order": "none"}, "notes_on_the_results": {"notes": ["In the vibration at 385 cm⁻¹, with the largest move of an atom taken as 0.1 Å, the first-order changes of length include +0.06 Å for Hg–O (2.04 Å long).", "With a least direct gap of only 1.72 eV in r²SCAN+rVV10, the Raman strengths are rough, and in our test a gap of 1.2 eV gave ZnO the wrong strongest line. They grow fast as a gap narrows, so any error in the gap shows in them, and a laser of 2.33 eV that is near the real gap, or above it, gives other strengths, by resonance.", "Polar modes are given at their transverse frequencies, with only the Raman area that is scattered within about 15 cm⁻¹ of those. Their longitudinal and oblique waves scatter at other frequencies, up to 642 cm⁻¹, and are left out of the lines, the total and the shares.", "A separate calculation of its harmonic spectrum, by frozen waves, found no imaginary mode at its own wavevectors."]}, "run_times": {"this_property": ["r²SCAN+rVV10 finite-difference Γ-point phonons with their ground state (6 atoms, 144 k-points): 19 s on 16 vCPUs (AMD EPYC).", "r²SCAN DFPT permittivity and Born charges with their ground state (6 atoms, 144 k-points, further k-points of its own for the field's response): 29 s on 4 vCPUs (AMD EPYC).", "r²SCAN DFPT Raman tensors and χ⁽²⁾ with their ground state (6 atoms, 147 k-points, 324-point k-mesh for the density and further k-points of its own for the field's response): 54 s on 16 vCPUs (AMD EPYC).", "Together these used 21 vCPU-minutes."]}}